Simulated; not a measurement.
{"material": "amorphous Al₀.₆Hf₀.₄O₁.₇ on SiGe", "family": "amorphous insulators on silicon, germanium and other cubic channels", "design": {"channel": "SiGe", "host": "Al", "guest": "Hf", "share": 0.4, "nitrogen": 0}, "what": "one periodic stack of amorphous Al₀.₆Hf₀.₄O₁.₇ and SiGe(001), with two interfaces", "formula": "Al30Hf20Ge44O101Si44", "method": "A stack is periodic, with two abrupt interfaces on SiGe(001), and has no native oxide, interlayer, hydrogen or fixed charge. The insulator has just enough extra anions to take the electrons of the faces' cut bonds. The channel is an unstrained, ordered cell of eight atoms, and not a random alloy. The insulator was melted and quenched between the faces by the learned potential PET-MAD, with every mass set to 25 u, under restraints that keep the channel whole, its back bonds free of anions, the anions apart and the film unpolarised. Then r²SCAN relaxed it for up to about eight steps at one k-point, with the channel's inner planes held, and lined up the two sides by the potentials at their atoms. The insulator's edges are medians over 6 cells of the glass alone, which PET-MAD quenched and r²SCAN relaxed. They are from PBE0 with 1/ε∞ of exact exchange, in one snapshot of PET-MAD's zero-point and 300 K vibrations. The channel's edges are HSE06's at r²SCAN's lattice, with the valence edge raised as spin–orbit coupling raises r²SCAN's. The code is our DFT code, but for the channel's lattice and spin–orbit shift and the glass's ε∞, which are VASP's.", "check_against_measurements": {"summary": "This method failed its check, against internal photoemission from one group on 12 channels and photoemission from seven groups on silicon. Between channels, a change in the insulator's conduction edge over the channel's valence edge was 0.68 eV off (root mean square), where 0.5 was allowed and predicting no change gives 0.70. A change of insulator was 0.69 eV off for electrons, against 0.64, and 0.87 for holes, against 0.92. Without silica, both were about twice as far off as predicting no change. Against internal photoemission, the conduction edges of insulators other than silica lay 0.5 eV too low on silicon, on average, and 0.5 eV too high on germanium. Barriers for holes were 0.7 eV too high on average, and Al₂O₃'s and HfO₂'s on silicon 0.9 to 2.3 eV too high. Nine of the alloy channels weren't compared, SiGe among them. The channel's gap, which the barrier for electrons subtracts, is unchecked, as are the density, the permittivity and the bonds.", "properties": {}}, "caveats": ["The potential feels no long-range field, and it sets where the ions near the interface end up, and so the interface's dipole. Melting eight pairs again in r²SCAN moved their mean barriers by up to 0.7 eV, and the standard errors leave that out.", "A stack has a gap if r²SCAN gives it over 0.3 eV at its one k-point. The others are averaged in, and the mean is unsound if they are the majority.", "By our own rule, a cell is partly crystallised if its cations' strongest Bragg peak is over half a perfect crystal's. Glassy ones have 0.15 to 0.4 of it, and some lie between.", "The hybrid's gaps of these glasses can miss those of real films by about 2 eV either way. Silica's is 9.9 eV against a measured 8.9 (Afanas'ev and Stesmans, 2000)."], "this_stack": {"electron_barrier_ev": 1.969, "hole_barrier_ev": 3.963, "r2scan_gap_at_one_k_point_ev": 1.145}, "mean_of_all_stacks": {"electron_barrier_ev": 2.112, "hole_barrier_ev": 3.82, "percent_with_a_gap": 100.0}, "partly_crystallised": false, "strongest_bragg_peak_of_the_cations": 0.308, "mean_atom_of_the_channel_faces": {"bonds_to_insulator_anions": 2.0, "bonds_to_insulator_cations": 0.062, "bonds_along_the_face": 0.0, "share_with_under_four_bonds": 0.0}, "largest_force_left_ev_angstrom": 0.115, "quench_ps": 14.1, "structure_from_learned_potential": {"lattice_angstrom": [[11.106, 0.0, 0.0], [0.0, 11.106, 0.0], [0.0, 0.0, 31.418]], "sites_fractional": [["Si", 0.0371, 0.0016, 0.4475], ["Ge", 0.2343, 0.2287, 0.4463], ["Si", 0.9993, 0.4733, 0.44], ["Ge", 0.2861, 0.7811, 0.4414], ["Si", 0.4969, 0.9855, 0.4394], ["Ge", 0.7917, 0.2712, 0.4444], ["Si", 0.525, 0.5219, 0.4392], ["Ge", 0.748, 0.7363, 0.4395], ["Si", 0.1262, 0.3634, 0.3966], ["Ge", 0.3827, 0.1255, 0.3994], ["Si", 0.1343, 0.8792, 0.3973], ["Ge", 0.3834, 0.6266, 0.3971], ["Si", 0.6335, 0.3752, 0.4003], ["Ge", 0.8943, 0.1143, 0.4022], ["Si", 0.6286, 0.8759, 0.3961], ["Ge", 0.8894, 0.6161, 0.3976], ["Si", 0.0024, 0.2448, 0.3536], ["Ge", 0.2523, 0.0066, 0.3531], ["Si", 0.0079, 0.7513, 0.3549], ["Ge", 0.2481, 0.4999, 0.355], ["Si", 0.5068, 0.2524, 0.3558], ["Ge", 0.7534, 0.0055, 0.355], ["Si", 0.5065, 0.7506, 0.3527], ["Ge", 0.7495, 0.5021, 0.3536], ["Si", 0.1223, 0.125, 0.3093], ["Ge", 0.3778, 0.375, 0.3093], ["Si", 0.1223, 0.625, 0.3093], ["Ge", 0.3778, 0.875, 0.3093], ["Si", 0.6223, 0.125, 0.3093], ["Ge", 0.8778, 0.375, 0.3093], ["Si", 0.6223, 0.625, 0.3093], ["Ge", 0.8778, 0.875, 0.3093], ["Si", 0.0027, 0.0, 0.2651], ["Ge", 0.2472, 0.25, 0.2651], ["Si", 0.0027, 0.5, 0.2651], ["Ge", 0.2472, 0.75, 0.2651], ["Si", 0.5027, 0.0, 0.2651], ["Ge", 0.7472, 0.25, 0.2651], ["Si", 0.5027, 0.5, 0.2651], ["Ge", 0.7472, 0.75, 0.2651], ["Si", 0.1223, 0.375, 0.2209], ["Ge", 0.3778, 0.125, 0.2209], ["Si", 0.1223, 0.875, 0.2209], ["Ge", 0.3778, 0.625, 0.2209], ["Si", 0.6223, 0.375, 0.2209], ["Ge", 0.8778, 0.125, 0.2209], ["Si", 0.6223, 0.875, 0.2209], ["Ge", 0.8778, 0.625, 0.2209], ["Si", 0.0027, 0.25, 0.1767], ["Ge", 0.2472, 0.0, 0.1767], ["Si", 0.0027, 0.75, 0.1767], ["Ge", 0.2472, 0.5, 0.1767], ["Si", 0.5027, 0.25, 0.1767], ["Ge", 0.7472, 0.0, 0.1767], ["Si", 0.5027, 0.75, 0.1767], ["Ge", 0.7472, 0.5, 0.1767], ["Si", 0.1223, 0.125, 0.1326], ["Ge", 0.3778, 0.375, 0.1326], ["Si", 0.1223, 0.625, 0.1326], ["Ge", 0.3778, 0.875, 0.1326], ["Si", 0.6223, 0.125, 0.1326], ["Ge", 0.8778, 0.375, 0.1326], ["Si", 0.6223, 0.625, 0.1326], ["Ge", 0.8778, 0.875, 0.1326], ["Si", 0.0064, 0.9979, 0.0881], ["Ge", 0.2496, 0.2497, 0.0856], ["Si", 0.0047, 0.4992, 0.0902], ["Ge", 0.2538, 0.7467, 0.0887], ["Si", 0.5068, 0.0023, 0.0846], ["Ge", 0.7572, 0.2384, 0.0864], ["Si", 0.4956, 0.509, 0.0886], ["Ge", 0.7414, 0.7527, 0.0876], ["Si", 0.121, 0.3819, 0.0438], ["Ge", 0.3877, 0.1351, 0.0391], ["Si", 0.1347, 0.8771, 0.0466], ["Ge", 0.3826, 0.6394, 0.0387], ["Si", 0.6206, 0.3764, 0.0529], ["Ge", 0.8995, 0.1157, 0.0366], ["Si", 0.6233, 0.8719, 0.0374], ["Ge", 0.883, 0.628, 0.0492], ["Si", 0.0053, 0.2739, 0.9944], ["Ge", 0.26, 0.9966, 0.9962], ["Si", 0.014, 0.7437, 0.0084], ["Ge", 0.2186, 0.5353, 0.999], ["Si", 0.5132, 0.2763, 0.0004], ["Ge", 0.7909, 0.9525, 0.9907], ["Si", 0.4728, 0.7896, 0.9898], ["Ge", 0.7339, 0.5145, 0.0107], ["O", 0.0706, 0.5082, 0.8638], ["O", 0.6597, 0.5058, 0.6554], ["O", 0.3554, 0.3377, 0.8857], ["O", 0.2361, 0.664, 0.687], ["O", 0.6749, 0.4089, 0.768], ["O", 0.5918, 0.6173, 0.8299], ["O", 0.9622, 0.4023, 0.7893], ["O", 0.7673, 0.2406, 0.9041], ["O", 0.8153, 0.9807, 0.8544], ["O", 0.0793, 0.5477, 0.4721], ["Al", 0.2057, 0.815, 0.7019], ["Al", 0.4854, 0.9624, 0.8358], ["O", 0.5923, 0.8739, 0.8666], ["O", 0.1041, 0.7351, 0.8341], ["Hf", 0.261, 0.7316, 0.803], ["O", 0.3853, 0.5267, 0.636], ["O", 0.7538, 0.4801, 0.5179], ["O", 0.8654, 0.9343, 0.646], ["Al", 0.4556, 0.8964, 0.6501], ["Al", 0.1538, 0.6246, 0.5124], ["Al", 0.7044, 0.1369, 0.6987], ["O", 0.968, 0.0885, 0.9208], ["O", 0.4376, 0.3321, 0.7951], ["O", 0.416, 0.7508, 0.622], ["O", 0.8555, 0.489, 0.5971], ["O", 0.1836, 0.0319, 0.9463], ["O", 0.0472, 0.8285, 0.6868], ["O", 0.9419, 0.6793, 0.6312], ["Al", 0.1961, 0.1789, 0.7244], ["O", 0.4728, 0.9693, 0.7044], ["O", 0.6617, 0.0737, 0.5614], ["Al", 0.1467, 0.5308, 0.6928], ["Al", 0.7411, 0.8681, 0.6741], ["O", 0.5736, 0.1946, 0.7329], ["O", 0.5075, 0.3072, 0.6544], ["Al", 0.7466, 0.8654, 0.8897], ["O", 0.1495, 0.193, 0.8617], ["O", 0.258, 0.5176, 0.9424], ["O", 0.6213, 0.6323, 0.4545], ["Hf", 0.6319, 0.5984, 0.5234], ["O", 0.7864, 0.4678, 0.8439], ["O", 0.1281, 0.1089, 0.4634], ["O", 0.5239, 0.251, 0.5384], ["O", 0.0289, 0.0621, 0.7801], ["O", 0.9399, 0.3285, 0.6499], ["O", 0.2908, 0.3027, 0.4914], ["Al", 0.2883, 0.6572, 0.6321], ["Hf", 0.4892, 0.7123, 0.8749], ["O", 0.7478, 0.3169, 0.6907], ["O", 0.4289, 0.0448, 0.6198], ["Al", 0.9475, 0.6932, 0.6867], ["O", 0.6376, 0.6381, 0.9963], ["O", 0.9785, 0.9105, 0.4815], ["O", 0.9, 0.8961, 0.5662], ["O", 0.7087, 0.9745, 0.7163], ["Hf", 0.3265, 0.2312, 0.8395], ["O", 0.4125, 0.088, 0.8546], ["O", 0.909, 0.3745, 0.4629], ["O", 0.4051, 0.619, 0.7768], ["O", 0.3199, 0.633, 0.8637], ["Hf", 0.3755, 0.4025, 0.5356], ["Al", 0.7823, 0.4008, 0.6373], ["O", 0.5114, 0.5256, 0.565], ["O", 0.7787, 0.595, 0.7618], ["O", 0.195, 0.3503, 0.8021], ["Hf", 0.964, 0.8606, 0.832], ["O", 0.4954, 0.4704, 0.725], ["O", 0.7127, 0.3094, 0.5953], ["O", 0.6267, 0.2218, 0.9743], ["O", 0.6598, 0.2332, 0.8259], ["O", 0.37, 0.8893, 0.9794], ["O", 0.2354, 0.5211, 0.5443], ["O", 0.1289, 0.0537, 0.6969], ["O", 0.2491, 0.4151, 0.709], ["Hf", 0.9771, 0.9892, 0.7257], ["O", 0.9096, 0.8081, 0.8928], ["Hf", 0.3309, 0.4543, 0.7641], ["Al", 0.9181, 0.8071, 0.5191], ["Al", 0.5785, 0.9156, 0.7423], ["O", 0.7836, 0.749, 0.4953], ["O", 0.1585, 0.7129, 0.605], ["Al", 0.8172, 0.4621, 0.7868], ["O", 0.2971, 0.1462, 0.7667], ["O", 0.7503, 0.9604, 0.9365], ["O", 0.5136, 0.0042, 0.7817], ["Al", 0.9273, 0.2754, 0.7016], ["Hf", 0.5441, 0.1982, 0.6016], ["O", 0.8665, 0.1319, 0.7108], ["Hf", 0.0413, 0.9053, 0.9224], ["O", 0.1002, 0.2665, 0.9554], ["Hf", 0.5839, 0.5892, 0.7665], ["O", 0.7129, 0.4671, 0.9528], ["O", 0.0892, 0.6334, 0.9848], ["O", 0.9, 0.2186, 0.8425], ["O", 0.9167, 0.8591, 0.7663], ["Hf", 0.0457, 0.2224, 0.8069], ["O", 0.1718, 0.2335, 0.6288], ["O", 0.5748, 0.0599, 0.4734], ["O", 0.1216, 0.9872, 0.6063], ["O", 0.6606, 0.6955, 0.5742], ["O", 0.9358, 0.8435, 0.9791], ["Hf", 0.248, 0.0622, 0.641], ["Al", 0.8511, 0.1085, 0.8846], ["Al", 0.0927, 0.4787, 0.8107], ["O", 0.0211, 0.3801, 0.5647], ["O", 0.4296, 0.3664, 0.9735], ["Hf", 0.3216, 0.3568, 0.6476], ["Al", 0.7421, 0.6219, 0.852], ["Al", 0.7946, 0.753, 0.7636], ["O", 0.8121, 0.7373, 0.8227], ["O", 0.5061, 0.7431, 0.9416], ["Al", 0.7668, 0.3083, 0.8538], ["O", 0.4832, 0.4877, 0.4873], ["O", 0.3941, 0.8284, 0.8335], ["Al", 0.4304, 0.0994, 0.7371], ["Al", 0.6227, 0.1513, 0.514], ["O", 0.7568, 0.2304, 0.4992], ["O", 0.1494, 0.485, 0.6373], ["O", 0.6983, 0.6885, 0.9004], ["O", 0.5066, 0.5384, 0.9095], ["O", 0.0603, 0.2622, 0.7332], ["Hf", 0.0322, 0.5559, 0.5935], ["Hf", 0.0241, 0.8419, 0.6124], ["O", 0.6269, 0.7701, 0.7563], ["O", 0.6839, 0.1087, 0.6428], ["O", 0.6058, 0.8234, 0.6517], ["O", 0.9207, 0.1766, 0.5825], ["O", 0.4022, 0.8866, 0.4576], ["Al", 0.3934, 0.4357, 0.9254], ["O", 0.0174, 0.6859, 0.5401], ["O", 0.1607, 0.7788, 0.9243], ["O", 0.0773, 0.9591, 0.8641], ["Al", 0.7433, 0.3083, 0.9531], ["O", 0.8766, 0.3286, 0.9813], ["Al", 0.1133, 0.1553, 0.9166], ["Al", 0.5862, 0.2825, 0.7825], ["Al", 0.6195, 0.6041, 0.942], ["O", 0.3244, 0.1853, 0.6885], ["Hf", 0.8372, 0.3546, 0.5497], ["Hf", 0.8083, 0.0461, 0.5965], ["Hf", 0.1699, 0.6228, 0.8962], ["Al", 0.5967, 0.3913, 0.691], ["O", 0.2913, 0.8969, 0.6651], ["O", 0.812, 0.754, 0.7038], ["O", 0.1854, 0.5674, 0.7778], ["O", 0.2232, 0.8368, 0.7553], ["O", 0.003, 0.5635, 0.7087], ["O", 0.2402, 0.7377, 0.4915], ["Al", 0.0329, 0.2722, 0.6069], ["O", 0.3702, 0.3011, 0.5898], ["Hf", 0.5554, 0.6281, 0.6184]]}, "structure_after_r2scan": {"lattice_angstrom": [[11.106, 0.0, 0.0], [0.0, 11.106, 0.0], [0.0, 0.0, 31.418]], "sites_fractional": [["Si", 0.0324, 0.9987, 0.4465], ["Ge", 0.2276, 0.2236, 0.4453], ["Si", 0.9932, 0.4684, 0.4402], ["Ge", 0.2798, 0.7784, 0.442], ["Si", 0.4899, 0.98, 0.4392], ["Ge", 0.784, 0.27, 0.4447], ["Si", 0.5189, 0.5189, 0.4396], ["Ge", 0.7401, 0.7316, 0.4399], ["Si", 0.1211, 0.3595, 0.3968], ["Ge", 0.3785, 0.1229, 0.3995], ["Si", 0.1316, 0.876, 0.3974], ["Ge", 0.3773, 0.6241, 0.3978], ["Si", 0.6284, 0.3731, 0.4009], ["Ge", 0.8872, 0.1132, 0.4031], ["Si", 0.6241, 0.8717, 0.3966], ["Ge", 0.8856, 0.6159, 0.3988], ["Si", 0.9984, 0.2417, 0.3534], ["Ge", 0.2495, 0.0034, 0.3528], ["Si", 0.0051, 0.7496, 0.3548], ["Ge", 0.2446, 0.4962, 0.3547], ["Si", 0.5033, 0.25, 0.3555], ["Ge", 0.7498, 0.0015, 0.3549], ["Si", 0.5027, 0.747, 0.3528], ["Ge", 0.7475, 0.5001, 0.3539], ["Si", 0.1223, 0.125, 0.3093], ["Ge", 0.3778, 0.375, 0.3093], ["Si", 0.1223, 0.625, 0.3093], ["Ge", 0.3778, 0.875, 0.3093], ["Si", 0.6223, 0.125, 0.3093], ["Ge", 0.8778, 0.375, 0.3093], ["Si", 0.6223, 0.625, 0.3093], ["Ge", 0.8778, 0.875, 0.3093], ["Si", 0.0027, 0.0, 0.2651], ["Ge", 0.2472, 0.25, 0.2651], ["Si", 0.0027, 0.5, 0.2651], ["Ge", 0.2472, 0.75, 0.2651], ["Si", 0.5027, 0.0, 0.2651], ["Ge", 0.7472, 0.25, 0.2651], ["Si", 0.5027, 0.5, 0.2651], ["Ge", 0.7472, 0.75, 0.2651], ["Si", 0.1223, 0.375, 0.2209], ["Ge", 0.3778, 0.125, 0.2209], ["Si", 0.1223, 0.875, 0.2209], ["Ge", 0.3778, 0.625, 0.2209], ["Si", 0.6223, 0.375, 0.2209], ["Ge", 0.8778, 0.125, 0.2209], ["Si", 0.6223, 0.875, 0.2209], ["Ge", 0.8778, 0.625, 0.2209], ["Si", 0.0027, 0.25, 0.1767], ["Ge", 0.2472, 0.0, 0.1767], ["Si", 0.0027, 0.75, 0.1767], ["Ge", 0.2472, 0.5, 0.1767], ["Si", 0.5027, 0.25, 0.1767], ["Ge", 0.7472, 0.0, 0.1767], ["Si", 0.5027, 0.75, 0.1767], ["Ge", 0.7472, 0.5, 0.1767], ["Si", 0.1223, 0.125, 0.1326], ["Ge", 0.3778, 0.375, 0.1326], ["Si", 0.1223, 0.625, 0.1326], ["Ge", 0.3778, 0.875, 0.1326], ["Si", 0.6223, 0.125, 0.1326], ["Ge", 0.8778, 0.375, 0.1326], ["Si", 0.6223, 0.625, 0.1326], ["Ge", 0.8778, 0.875, 0.1326], ["Si", 0.0013, 0.0014, 0.0882], ["Ge", 0.2448, 0.2534, 0.0859], ["Si", 0.0015, 0.501, 0.0904], ["Ge", 0.2508, 0.7489, 0.0885], ["Si", 0.5027, 0.0054, 0.0844], ["Ge", 0.7538, 0.2409, 0.0865], ["Si", 0.4925, 0.5116, 0.0887], ["Ge", 0.7359, 0.7552, 0.0881], ["Si", 0.1131, 0.3818, 0.0431], ["Ge", 0.378, 0.1366, 0.0389], ["Si", 0.1263, 0.8776, 0.0475], ["Ge", 0.3758, 0.6381, 0.0374], ["Si", 0.6149, 0.3771, 0.0528], ["Ge", 0.891, 0.1174, 0.0362], ["Si", 0.6156, 0.8719, 0.0369], ["Ge", 0.8727, 0.6253, 0.0502], ["Si", 0.9941, 0.2733, 0.9944], ["Ge", 0.251, 0.9943, 0.998], ["Si", 0.0013, 0.7453, 0.0111], ["Ge", 0.2064, 0.5377, 0.9989], ["Si", 0.5018, 0.2796, 0.0014], ["Ge", 0.7813, 0.9549, 0.9913], ["Si", 0.4659, 0.7897, 0.9904], ["Ge", 0.7236, 0.5161, 0.0101], ["O", 0.0508, 0.5111, 0.8615], ["O", 0.647, 0.4956, 0.6589], ["O", 0.3478, 0.3396, 0.8863], ["O", 0.2191, 0.6538, 0.6871], ["O", 0.6574, 0.4111, 0.7616], ["O", 0.5694, 0.6134, 0.8289], ["O", 0.9446, 0.3993, 0.7867], ["O", 0.7482, 0.231, 0.9057], ["O", 0.8048, 0.9864, 0.8557], ["O", 0.0757, 0.5363, 0.4733], ["Al", 0.1876, 0.805, 0.701], ["Al", 0.4692, 0.9613, 0.8353], ["O", 0.5768, 0.8728, 0.8654], ["O", 0.093, 0.7438, 0.8357], ["Hf", 0.2446, 0.7311, 0.8023], ["O", 0.3712, 0.5184, 0.6371], ["O", 0.7435, 0.4767, 0.521], ["O", 0.8413, 0.9181, 0.6446], ["Al", 0.437, 0.8862, 0.6501], ["Al", 0.1477, 0.6178, 0.5126], ["Al", 0.6909, 0.1264, 0.6985], ["O", 0.9543, 0.0832, 0.926], ["O", 0.4261, 0.3349, 0.7961], ["O", 0.3989, 0.7395, 0.622], ["O", 0.8418, 0.4809, 0.5997], ["O", 0.1736, 0.0292, 0.9484], ["O", 0.0291, 0.8236, 0.6876], ["O", 0.9266, 0.6733, 0.6323], ["Al", 0.1848, 0.1839, 0.7243], ["O", 0.4507, 0.9641, 0.7044], ["O", 0.6486, 0.0677, 0.5614], ["Al", 0.1271, 0.5213, 0.6919], ["Al", 0.7225, 0.8563, 0.6756], ["O", 0.5577, 0.1927, 0.7324], ["O", 0.4965, 0.2997, 0.6551], ["Al", 0.7371, 0.8497, 0.8807], ["O", 0.1427, 0.1907, 0.8635], ["O", 0.2415, 0.5198, 0.9417], ["O", 0.6148, 0.6276, 0.4561], ["Hf", 0.62, 0.593, 0.5249], ["O", 0.7657, 0.4593, 0.8439], ["O", 0.1235, 0.1048, 0.4637], ["O", 0.514, 0.2458, 0.5387], ["O", 0.0118, 0.0443, 0.7877], ["O", 0.9281, 0.3207, 0.6526], ["O", 0.2842, 0.2959, 0.4912], ["Al", 0.27, 0.6454, 0.6315], ["Hf", 0.4732, 0.7115, 0.8749], ["O", 0.7359, 0.3009, 0.6918], ["O", 0.4136, 0.0353, 0.6203], ["Al", 0.9296, 0.6877, 0.6879], ["O", 0.6344, 0.6425, 0.9946], ["O", 0.9742, 0.9084, 0.4813], ["O", 0.8905, 0.8902, 0.5652], ["O", 0.6873, 0.9665, 0.7163], ["Hf", 0.3157, 0.2329, 0.8407], ["O", 0.4047, 0.0908, 0.8548], ["O", 0.8992, 0.3737, 0.4635], ["O", 0.3868, 0.6178, 0.7752], ["O", 0.3051, 0.6315, 0.8623], ["Hf", 0.3676, 0.3943, 0.5351], ["Al", 0.7687, 0.3925, 0.6394], ["O", 0.5028, 0.514, 0.5666], ["O", 0.762, 0.6, 0.7758], ["O", 0.1796, 0.349, 0.8029], ["Hf", 0.9569, 0.8798, 0.8329], ["O", 0.4711, 0.4639, 0.7241], ["O", 0.6985, 0.3033, 0.597], ["O", 0.6141, 0.2232, 0.9753], ["O", 0.6605, 0.2364, 0.821], ["O", 0.3627, 0.8898, 0.9812], ["O", 0.2302, 0.5166, 0.5452], ["O", 0.1232, 0.0489, 0.6999], ["O", 0.224, 0.4008, 0.7097], ["Hf", 0.9746, 0.9843, 0.7296], ["O", 0.9025, 0.8124, 0.8929], ["Hf", 0.3128, 0.4505, 0.7636], ["Al", 0.9127, 0.8036, 0.5178], ["Al", 0.5564, 0.9108, 0.7416], ["O", 0.7765, 0.7467, 0.4955], ["O", 0.1423, 0.7091, 0.6055], ["Al", 0.7979, 0.452, 0.7872], ["O", 0.2836, 0.1494, 0.7673], ["O", 0.7439, 0.9681, 0.9354], ["O", 0.4955, 0.0019, 0.781], ["Al", 0.9091, 0.2619, 0.7033], ["Hf", 0.5321, 0.191, 0.6019], ["O", 0.8543, 0.1145, 0.7113], ["Hf", 0.0331, 0.9004, 0.9252], ["O", 0.0894, 0.2623, 0.9558], ["Hf", 0.5625, 0.5885, 0.7656], ["O", 0.7002, 0.4671, 0.9521], ["O", 0.0764, 0.6354, 0.9879], ["O", 0.8986, 0.2258, 0.8451], ["O", 0.9064, 0.8504, 0.7671], ["Hf", 0.0346, 0.2147, 0.8096], ["O", 0.158, 0.2284, 0.6315], ["O", 0.5668, 0.0542, 0.4736], ["O", 0.0985, 0.9857, 0.6108], ["O", 0.644, 0.6902, 0.5761], ["O", 0.9213, 0.8435, 0.981], ["Hf", 0.2339, 0.0551, 0.6424], ["Al", 0.8153, 0.0826, 0.9003], ["Al", 0.0729, 0.4747, 0.8091], ["O", 0.0061, 0.3724, 0.5662], ["O", 0.418, 0.3704, 0.9747], ["Hf", 0.3127, 0.3486, 0.6479], ["Al", 0.7244, 0.6179, 0.8462], ["Al", 0.7762, 0.7568, 0.7667], ["O", 0.781, 0.7621, 0.8275], ["O", 0.4995, 0.7473, 0.9416], ["Al", 0.7619, 0.2977, 0.8552], ["O", 0.4752, 0.4837, 0.4877], ["O", 0.3768, 0.8286, 0.8333], ["Al", 0.413, 0.0976, 0.7361], ["Al", 0.6128, 0.1463, 0.5139], ["O", 0.7473, 0.2272, 0.5001], ["O", 0.1344, 0.4835, 0.6363], ["O", 0.6861, 0.6829, 0.8969], ["O", 0.4901, 0.5428, 0.9109], ["O", 0.0393, 0.2433, 0.7363], ["Hf", 0.0144, 0.5516, 0.5929], ["Hf", 0.0079, 0.8356, 0.6128], ["O", 0.6075, 0.7669, 0.7567], ["O", 0.669, 0.0992, 0.6428], ["O", 0.5842, 0.8087, 0.6559], ["O", 0.9052, 0.1683, 0.5856], ["O", 0.3947, 0.8838, 0.4589], ["Al", 0.3786, 0.4388, 0.9264], ["O", 0.0065, 0.6778, 0.5395], ["O", 0.1507, 0.773, 0.9264], ["O", 0.0714, 0.9656, 0.8687], ["Al", 0.7302, 0.3095, 0.9535], ["O", 0.866, 0.3292, 0.9805], ["Al", 0.0989, 0.1486, 0.9173], ["Al", 0.5719, 0.2829, 0.7811], ["Al", 0.611, 0.6056, 0.9406], ["O", 0.3152, 0.1793, 0.6893], ["Hf", 0.8228, 0.3461, 0.5511], ["Hf", 0.7936, 0.035, 0.5963], ["Hf", 0.1531, 0.6244, 0.8933], ["Al", 0.5834, 0.3803, 0.6945], ["O", 0.2735, 0.8862, 0.6644], ["O", 0.793, 0.7429, 0.7068], ["O", 0.169, 0.5659, 0.7783], ["O", 0.2007, 0.8341, 0.7544], ["O", 0.9857, 0.5577, 0.7094], ["O", 0.2292, 0.7346, 0.4919], ["Al", 0.0186, 0.2653, 0.6089], ["O", 0.3571, 0.2925, 0.5903], ["Hf", 0.5398, 0.6184, 0.6198]]}, "definitions": "The barrier for holes is the channel's valence edge less the insulator's, and that for electrons is the insulator's conduction edge less the channel's. By our own rule, the glass's valence edge passes over one filled level for every 20 anions, which in oxides usually puts it 0.2 to 0.7 eV under the highest, and with nitrogen can put it further. Its conduction edge passes over up to as many empty levels that are spread over fewer than ten atoms.", "run_times": ["r²SCAN and HSE06 on the channel's crystal in our DFT code (8 atoms): 40 s on 16 vCPUs (AMD EPYC).", "melt, quench and vibrations of the glass with PET-MAD, 6 runs (108 atoms): 1,012 to 2,528 s each on 4 vCPUs (AMD EPYC, Intel Xeon).", "r²SCAN relaxation of the glass in our DFT code, 6 runs (108 atoms): 90 to 277 s each on 16 vCPUs (AMD EPYC, Intel Xeon).", "levels of the glass in our DFT code, once with HSE06 and twice with dielectric-dependent PBE0, 6 runs (108 atoms): 257 to 540 s each on 16 vCPUs (AMD EPYC, Intel Xeon).", "melt and quench of the insulator on the channel with PET-MAD, 10 runs (239 atoms): 541 to 3,159 s each on 16 vCPUs (AMD EPYC, Intel Xeon).", "r²SCAN relaxation of the stack in our DFT code, 10 runs (239 atoms): 146 to 323 s each on 16 vCPUs (AMD EPYC, Intel Xeon)."]}